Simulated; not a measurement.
{"formula": "ScRhIrSn", "space_group": "I-4m2", "property": "orbital make-up of the electronic states", "method": {"name": "r²SCAN, with Löwdin's projections of the states", "program": "our DFT code", "known_error": "In our tests on 61 crystals, our DFT code and VASP agreed within 0.05 eV on a centre and 1 point on a share nine times in ten, but another choice of orbitals often changes a share by 10 to 60% of itself, and typically moves a centre by 0.1 eV, or by 0.3 for an early metal's d and 0.7 for a metal's p."}, "notes": ["Our DFT code projects the states on free atoms' orbitals, made orthogonal by Löwdin's method, and our own script averages over energy, so counts and shares are approximate.", "A shell's centre is the mean energy of the middle 80% of its filled states, over all its element's atoms, and its marks are the means around their 10% and 90% points. Its count includes its share of the bonds, so a formally empty shell has one too.", "Energies are from the Fermi level, and states are counted down to −12 eV, or −17 for Sc 3d, Sn 5s and Sn 5p. A shell may have gaps between its marks, so its centre is a mean and needn't be a level. Weight in a distant band can pull a mark far out, and the centre too.", "Densities of states are of both spins, and are converged to about 5%, except beside narrow peaks and in dips. Those at the Fermi level are averaged over about 0.1 eV, so beside a steep edge they take in its tail.", "The rest of the states lies in shells that aren't named, such as most elements' outer s, or in no orbital, as between the atoms. Most metals' empty p shells aren't projected on, so their neighbours' counts and shares take in part of that weight.", "The d shell of Sc is wide enough to take in part of the neighbours' states, so its weight in the filled states and at the Fermi level can be too high.", "These states are calculated without spin–orbit coupling, which would split Ir 5d and Sn 5p."], "structure": {"cell": {"a": 4.313, "c": 7.085}, "sites": [["Sc", "2a", 0, 0, 0], ["Rh", "2c", 0, 0.5, 0.25], ["Ir", "2d", 0, 0.5, 0.75], ["Sn", "2b", 0, 0, 0.5]], "relaxed_in": "r²SCAN", "starting_structure": "a calculated one from the Alexandria database"}, "values": {"filled_shells": {"Sc 3d": {"electrons_per_atom": 1.9, "centre_eV": -2.9, "lower_mark_eV": -6.1, "upper_mark_eV": -0.8}, "Rh 4d": {"electrons_per_atom": 8.5, "centre_eV": -2.78, "lower_mark_eV": -4.7, "upper_mark_eV": -1.4}, "Ir 5d": {"electrons_per_atom": 8.2, "centre_eV": -2.99, "lower_mark_eV": -4.9, "upper_mark_eV": -1.5}, "Sn 5s": {"electrons_per_atom": 1.3, "centre_eV": -8.82, "lower_mark_eV": -10.0, "upper_mark_eV": -3.5}, "Sn 5p": {"electrons_per_atom": 2.8, "centre_eV": -4.31, "lower_mark_eV": -6.1, "upper_mark_eV": -1.3}}, "states_at_the_fermi_level_per_eV_per_atom": 0.23, "mean_states_per_eV_per_atom_in_ranges_from_the_fermi_level": {"−1.5 to 0 eV": 0.45, "−0.3 to 0 eV": 0.24, "0 to 0.3 eV": 0.25, "0 to 1.5 eV": 0.5}, "shares_at_the_fermi_level_percent": {"Rh 4d": 24, "Sc 3d": 24, "Ir 5d": 20, "Sn 5p": 18, "Sn 5s": 2, "the rest": 11}, "states_at_the_fermi_level_per_eV_per_atom_of_its_element": {"Sc 3d": 0.22, "Rh 4d": 0.23, "Ir 5d": 0.19, "Sn 5s": 0.021, "Sn 5p": 0.17}}, "ground_state": {"method": "r²SCAN", "program": "our DFT code", "energy_above_hull_meV_per_atom": 0, "magnetic_order": "none"}, "notes_on_the_results": {"notes": ["Within 1.5 eV of the Fermi level the density of states, per eV and atom and averaged over about 0.1 eV, is highest (1.01) at the lower end of that range. Within 1.5 eV of the Fermi level it is lowest (0.23) at the Fermi level.", "The remaining notes are on the crystal's structure and ground state.", "The crystal's relaxation began in space group F-43m with 4 atoms in the primitive cell, and didn't keep that symmetry."]}, "run_times": {"this_property": ["Our DFT code, r²SCAN single point with density of states (8 atoms, 320 k-points, 2,250-point k-mesh for the density of states): 24 s on 16 vCPUs (AMD EPYC)."]}}